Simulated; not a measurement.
{"material": "amorphous Al₂SiO₅", "defect": "Cr in place of Si", "method": "These results are calculated by density functional theory, in the hybrid HSE06 unless a key names another functional. The film is modelled by 6 periodic cells, with no surface, which were chosen from 8 for a low energy, a wide gap and few dangling bonds. First the learned potential PET-MAD-S 1.6 quenched them from the melt at about 70 K/ps, with springs to keep hot anions from pairing. r²SCAN then aged each by keeping whichever of over 100 local disturbances lowered it, and r²SCAN+rVV10 relaxed it to zero stress. Plain r²SCAN then relaxed its atoms once more. Each site is a random Si atom of a cell. The film only relaxes about the defect, and isn't melted or annealed with it, so an impurity that was there during growth may be bonded otherwise. Our plane-wave PAW DFT code relaxed each charge at fixed volume and spin, first in r²SCAN (500 eV) from distorted starts and from the neighbouring charges' structures, and then in HSE06 (450 eV) from the best of those, at the k-point (¼, ¼, ¼), with Γ too for the band edges. Spin–orbit coupling and zero-point motion are left out. Charged cells have Kumagai and Oba's correction, and vertical levels that of Gake et al., both in our own code, with the film's dielectric constants from perturbation theory in r²SCAN, at Γ in one to three of its cells.", "known_error": "In our tests, mostly on vacancies, H and main-group guests in oxides and nitrides, a site's thermodynamic level in HSE06 moved by 0.05 eV in VASP at the same structures (root mean square), by 0.2 in a cell four times as large, and by 0.2 with 60% more starts, which moved a mean of six sites by 0.1. Most hardly moved, and a few by 1 eV or more. Those starts moved HSE06's vertical levels by 0.4 eV, and formation energies in both HSE06 and r²SCAN by 0.2, apart from two sites in Si₃N₄. Where we compared them, HSE06's gaps of such cells lay from about 1.5 eV under measured ones (SiO₂ and AlN) to about 1 over (Nb₂O₅), so whether a level near an edge is in a real film's gap isn't settled.", "check_against_measurements": "In HSE06, eleven vertical levels in amorphous oxides were 0.9 eV from measured absorption, photoemission and detrapping energies (root mean square), which misses our bar of 0.6, though an absorption also has the attraction that these leave out. The error in a change was 1.2 eV, against 2.1 for predicting none. HSE06's thermodynamic levels in two silicate glasses failed against redox potentials in melts: under 80% of pairs were in order, and changes were worse than predicting none. A melt compensates each charge and these cells don't, and the errors follow the defect's charge, by about 1 eV for each unit.", "warnings": ["Some of these results are doubtful; see the notes after them."], "definitions": "A level is the Fermi level at which two relaxed charges are equal in energy, whatever barrier lies between them. A vertical level keeps the atoms of its first charge, and has no attraction between electron and hole. Each method's edges are its own highest filled and lowest empty levels of the same cell with nothing added. They can be tail states, and they and the film's own traps can lie on the miscoordinated atoms that a fast quench leaves. U is the level at which a charge gains an electron less that at which it loses one. It is given only at sites where every carrier is on or beside the defect, and the spin on the Cr changes in both steps with no bond between anions made or broken, so its mean needn't be the difference of the mean levels. A carrier counts as spread if under about half of it lies in a sphere of 15 atoms' volume. So small a cell can't hold a shallow, hydrogen-like state. A state with no unpaired electron is spin-restricted. Each method has its own state of each charge, which is the lowest that it found, except that one with a spread carrier has to be 0.7 eV lower to count, and one with a carrier trapped elsewhere 0.5 eV. Charges that weren't tried can be lower, as the film itself can trap further carriers. A bond is any contact within 0.45 Å of the covalent radii's sum that no third atom bridges at over 80°. Formation energies have the Fermi level at the method's own valence edge, and exchange atoms with bcc Cr and Si. They leave out what the glass itself gained, where undoing the defect shows a gain. If the Cr held all the change, its formal valence would be the charge plus 4. An atom's spin or share is that in its Voronoi cell.", "charges_tried": ["+2", "+1", "0", "−1", "−2"], "site": "1 of 6", "place_angstrom": [7.97, 9.81, 0.13], "bonds_of_the_Si_that_was_there_in_r2scan": "O at 1.56, O at 1.65, O at 1.65, O at 1.67 Å", "the_host_cells_atoms_by_number_of_bonds_in_r2scan": {"Al": {"4": 12, "5": 13, "6": 3}, "O": {"2": 24, "3": 45, "4": 1}, "Si": {"4": 14}}, "structure_before_relaxing_made_from_the_r2scan_host": {"lattice_angstrom": [[10.888, -0.079, 0.118], [-0.082, 11.377, -0.015], [0.118, -0.008, 10.495]], "positions_angstrom": {"Al1": [5.5, 3.49, 6.56], "Al2": [3.25, 6.73, 4.83], "Al3": [6.66, 0.63, 7.4], "Al4": [4.6, 1.28, 4.13], "Al5": [5.58, 9.27, 8.54], "Al6": [2.95, 8.2, 7.09], "Al7": [7.07, 10.8, 4.66], "Al8": [3.41, 3.93, 8.96], "Al9": [7.32, 7.3, 9.79], "Al10": [5.55, 6.61, 2.05], "Al11": [2.22, 10.09, 4.27], "Al12": [3.29, 8.35, 0.02], "Al13": [9.61, 1.82, 4.29], "Al14": [3.8, 2.05, 1.01], "Al15": [4.62, 9.95, 5.51], "Al16": [9.02, 7.96, 2.28], "Al17": [9.33, 3.24, 0.22], "Al18": [4.74, 3.98, 3.48], "Al19": [0.73, 3.46, 8.5], "Al20": [0.29, 7.69, 0.63], "Al21": [0.45, 5.85, 3.08], "Al22": [9.62, 0.6, 8.81], "Al23": [5.57, 4.76, 10.39], "Al24": [9.42, -0.14, 6.18], "Al25": [1.47, 1.46, 10.24], "Al26": [2.8, 3.67, 5.83], "Al27": [2.96, 6.21, 1.85], "Al28": [4.69, -0.07, 9.98], "O29": [5.91, 11.35, 5.91], "O30": [1.87, 6.25, 0.49], "O31": [9.1, 10.78, 9.96], "O32": [1.72, 8.86, 0.59], "O33": [4.51, 9.3, 7.14], "O34": [0.99, 4.33, 2.47], "O35": [4.35, 5.15, 2.04], "O36": [3.22, 8.73, 5.03], "O37": [10.42, 9.11, 1.55], "O38": [6.43, 4.31, 2.99], "O39": [10.54, 5.6, 7.31], "O40": [1.7, 6.98, 6.1], "O41": [3.65, 11.17, 4.59], "O42": [5.31, 0.79, 0.88], "O43": [8.51, 4.02, 7.63], "O44": [0.67, 11.32, 0.34], "O45": [1.83, 0.62, 6.98], "O46": [5.75, 11.18, 8.64], "O47": [1.2, 3.31, 6.74], "O48": [8.55, 3.14, 4.03], "O49": [3.86, 3.46, 7.25], "O50": [7.46, 1.96, 1.91], "O51": [10.23, 4.3, 9.44], "O52": [8.65, 0.37, 4.58], "O53": [5.95, 7.41, 8.39], "O54": [0.13, 1.73, 8.78], "O55": [10.65, 5.82, 4.75], "O56": [7.1, 9.13, 9.48], "O57": [8.29, 8.26, 0.65], "O58": [6.04, 5.1, 6.8], "O59": [0.31, 7.16, 9.46], "O60": [4.07, 7.54, 1.37], "O61": [4.59, 5.35, 8.96], "O62": [3.29, 0.87, 10.16], "O63": [10.76, 2.5, 0.82], "O64": [1.71, 10.34, 2.67], "O65": [2.11, 6.65, 3.3], "O66": [5.18, 2.76, 5.01], "O67": [10.33, 6.69, 2.04], "O68": [6.23, 6.29, 0.43], "O69": [0.82, 10.29, 5.3], "O70": [8.49, 6.39, 8.93], "O71": [5.0, 6.9, 3.96], "O72": [6.0, 9.29, 4.45], "O73": [4.32, 2.37, 2.73], "O74": [2.09, 2.12, 1.46], "O75": [2.94, 7.51, 8.95], "O76": [10.37, 10.71, 7.55], "O77": [4.47, 9.56, 9.96], "O78": [8.22, 9.8, 5.94], "O79": [1.95, 5.09, 8.53], "O80": [2.09, 2.92, 9.43], "O81": [8.64, 4.15, 1.52], "O82": [7.24, 10.61, 1.37], "O83": [10.53, 1.4, 5.81], "O84": [4.4, 3.42, 10.45], "O85": [9.08, 8.65, 3.85], "O86": [10.01, 7.87, 6.25], "O87": [4.07, 6.78, 6.61], "O88": [3.51, 4.82, 4.71], "O89": [7.44, 7.35, 5.41], "O90": [6.46, 2.4, 7.64], "O91": [2.37, 2.19, 4.96], "O92": [6.1, 0.36, 3.41], "O93": [8.39, 0.65, 7.43], "O94": [6.95, 4.0, 9.73], "O95": [1.82, 9.41, 7.62], "O96": [7.05, 7.41, 2.75], "O97": [10.97, 1.81, 3.29], "O98": [8.54, 2.11, 9.55], "Si99": [5.19, 6.17, 7.63], "Si100": [6.59, 0.62, 1.87], "Si101": [9.37, 5.23, 8.34], "Si102": [0.11, 6.65, 5.99], "Si103": [1.21, 1.78, 6.04], "Si104": [7.61, 3.11, 8.62], "Si105": [8.76, 8.36, 5.39], "Si106": [0.76, 2.8, 2.06], "Si107": [6.39, 7.7, 4.22], "Si108": [1.0, 10.53, 6.9], "Si109": [7.76, 3.45, 2.67], "Si110": [1.74, 6.44, 9.34], "Si111": [0.88, 10.13, 1.33], "Cr112": [7.97, 9.81, 0.13]}}, "gap_in_hse06_ev": 5.77, "gap_in_r2scan_ev": 4.63, "levels": [{"charges": "+2/+1", "above_valence_edge_in_hse06_ev": 0.1, "below_conduction_edge_in_hse06_ev": 5.68, "above_valence_edge_in_r2scan_ev": -0.77, "notes_on_hse06": ["Here a carrier lies mainly on the film's atoms beyond the defect's first neighbours at charge +2, in a trap that the film has anyway or that the defect made."]}, {"charges": "+1/0", "above_valence_edge_in_hse06_ev": 0.6, "below_conduction_edge_in_hse06_ev": 5.17, "above_valence_edge_in_r2scan_ev": 0.25}, {"charges": "0/−1", "above_valence_edge_in_hse06_ev": 2.84, "below_conduction_edge_in_hse06_ev": 2.93, "above_valence_edge_in_r2scan_ev": 2.36}, {"charges": "−1/−2", "above_valence_edge_in_hse06_ev": 4.7, "below_conduction_edge_in_hse06_ev": 1.07, "above_valence_edge_in_r2scan_ev": 4.07}], "vertical_levels": [{"from_charge": "+1", "to_charge": "0", "above_valence_edge_in_hse06_ev": 1.94, "below_conduction_edge_in_hse06_ev": 3.84}, {"from_charge": "0", "to_charge": "+1", "above_valence_edge_in_hse06_ev": -0.53, "below_conduction_edge_in_hse06_ev": 6.3, "notes_on_hse06": ["Here it lies within the valence band."]}, {"from_charge": "0", "to_charge": "−1", "above_valence_edge_in_hse06_ev": 4.32, "below_conduction_edge_in_hse06_ev": 1.45}, {"from_charge": "−1", "to_charge": "0", "above_valence_edge_in_hse06_ev": 1.46, "below_conduction_edge_in_hse06_ev": 4.31}, {"from_charge": "−1", "to_charge": "−2", "above_valence_edge_in_hse06_ev": 6.72, "below_conduction_edge_in_hse06_ev": -0.95, "notes_on_hse06": ["Here it lies within the conduction band."]}, {"from_charge": "−2", "to_charge": "−1", "above_valence_edge_in_hse06_ev": 3.03, "below_conduction_edge_in_hse06_ev": 2.75}], "u_by_charge_in_hse06_ev": {"0": 2.24, "−1": 1.86}, "states_in_hse06": [{"charge": "+2", "unpaired_electrons": 2, "carriers": "some trapped elsewhere in the film", "lowest_of_the_charges_tried_at_fermi_levels": "below 0.10 eV", "formation_energy_in_r2scan_ev": 3.31, "correction_included_in_hse06_ev": 1.23, "bonds_of_the_added_Cr": "O at 1.58, O at 1.74, O at 1.80, O at 1.86, O at 2.07 Å", "atoms_with_most_spin": [{"atom": "Cr112", "spin": 1.03}, {"atom": "O54", "spin": 0.81, "from_the_added_atom_angstrom": 4.8, "bonds": "Al at 1.77, Al at 1.91 Å"}, {"atom": "O31", "spin": -0.13, "from_the_added_atom_angstrom": 1.6, "bonds": "Cr at 1.58, Al at 1.83 Å"}], "other_minima": [{"uncorrected_energy_over_this_in_hse06_ev": 0.72, "unpaired_electrons": 0, "carriers": "on or beside the defect"}], "unpaired_electrons_tried_in_either_method": [0, 2], "starts": {"HSE06": 2, "r²SCAN": 15}, "largest_force_ev_per_angstrom": 0.042, "relaxed_positions_of_atoms_that_moved_over_0.15_angstrom": {"Al16": [8.79, 7.52, 2.41], "Al19": [0.77, 3.68, 8.34], "Al20": [-0.12, 7.86, 0.5], "Al22": [9.53, 0.64, 8.58], "Al25": [1.73, 1.52, 10.37], "O30": [2.02, 6.12, 0.44], "O31": [9.1, 10.71, 9.8], "O32": [1.51, 8.82, 0.6], "O37": [10.17, 9.43, 1.27], "O42": [5.5, 0.78, 0.88], "O44": [0.74, 11.39, 0.16], "O45": [1.7, 0.74, 7.08], "O47": [1.25, 3.38, 6.6], "O54": [-0.16, 2.02, 8.37], "O56": [7.09, 9.06, 9.84], "O57": [8.56, 7.88, 0.61], "O62": [3.44, 0.9, 10.29], "O63": [10.87, 2.51, 0.69], "O64": [1.54, 10.37, 2.63], "O80": [2.04, 2.79, 9.2], "O82": [7.53, 10.67, 1.54], "O85": [9.12, 8.46, 3.8], "Si111": [0.81, 10.21, 1.22], "Cr112": [8.34, 9.71, 0.34]}}, {"charge": "+1", "unpaired_electrons": 1, "carriers": "on or beside the defect", "lowest_of_the_charges_tried_at_fermi_levels": "above 0.10 eV and below 0.60 eV", "formation_energy_in_r2scan_ev": 2.54, "correction_included_in_hse06_ev": 0.35, "bonds_of_the_added_Cr": "O at 1.57, O at 1.73, O at 1.81, O at 1.90, O at 2.08 Å", "atoms_with_most_spin": [{"atom": "Cr112", "spin": 1.05}, {"atom": "O31", "spin": -0.15, "from_the_added_atom_angstrom": 1.6, "bonds": "Cr at 1.57, Al at 1.88 Å"}], "other_minima": [{"uncorrected_energy_over_this_in_hse06_ev": -0.1, "unpaired_electrons": 1, "carriers": "some trapped elsewhere in the film"}, {"uncorrected_energy_over_this_in_hse06_ev": -0.1, "unpaired_electrons": 3, "carriers": "some trapped elsewhere in the film"}], "unpaired_electrons_tried_in_either_method": [1, 3], "starts": {"HSE06": 4, "r²SCAN": 10}, "largest_force_ev_per_angstrom": 0.044, "relaxed_positions_of_atoms_that_moved_over_0.15_angstrom": {"Al4": [4.13, 1.45, 4.27], "Al12": [3.13, 8.35, 0.05], "Al16": [8.77, 7.54, 2.4], "Al20": [-0.18, 7.84, 0.49], "Al22": [9.67, 0.74, 8.65], "O30": [2.01, 6.04, 0.4], "O31": [9.13, 10.71, 9.79], "O32": [1.48, 8.77, 0.61], "O37": [10.13, 9.41, 1.31], "O56": [7.1, 9.05, 9.81], "O57": [8.57, 7.87, 0.59], "O64": [1.55, 10.3, 2.65], "O82": [7.48, 10.7, 1.46], "O85": [9.09, 8.48, 3.79], "Cr112": [8.34, 9.73, 0.31]}}, {"charge": "0", "unpaired_electrons": 2, "carriers": "on or beside the defect", "lowest_of_the_charges_tried_at_fermi_levels": "above 0.60 eV and below 2.84 eV", "formation_energy_in_r2scan_ev": 2.79, "bonds_of_the_added_Cr": "O at 1.64, O at 1.79, O at 1.85, O at 1.92, O at 2.24 Å", "atoms_with_most_spin": [{"atom": "Cr112", "spin": 1.88}], "unpaired_electrons_tried_in_either_method": [0, 2], "starts": {"HSE06": 1, "r²SCAN": 9}, "largest_force_ev_per_angstrom": 0.033, "relaxed_positions_of_atoms_that_moved_over_0.15_angstrom": {"Al4": [4.43, 1.34, 4.18], "Al16": [8.81, 7.61, 2.39], "Al20": [-0.2, 7.86, 0.49], "O30": [2.05, 5.99, 0.41], "O32": [1.51, 8.74, 0.61], "O37": [10.2, 9.38, 1.4], "O44": [0.8, 11.31, 0.26], "O56": [7.06, 9.03, 9.77], "O57": [8.58, 7.88, 0.6], "O82": [7.36, 10.67, 1.64], "O85": [9.1, 8.49, 3.82], "Cr112": [8.25, 9.76, 0.38]}}, {"charge": "−1", "unpaired_electrons": 3, "carriers": "on or beside the defect", "lowest_of_the_charges_tried_at_fermi_levels": "above 2.84 eV and below 4.70 eV", "formation_energy_in_r2scan_ev": 5.15, "correction_included_in_hse06_ev": 0.15, "bonds_of_the_added_Cr": "O at 1.73, O at 1.91, O at 1.95, O at 2.11, O at 2.15 Å", "atoms_with_most_spin": [{"atom": "Cr112", "spin": 2.72}, {"atom": "O31", "spin": 0.1, "from_the_added_atom_angstrom": 1.7, "bonds": "Al at 1.68, Cr at 1.73 Å"}], "unpaired_electrons_tried_in_either_method": [1, 3], "starts": {"HSE06": 1, "r²SCAN": 15}, "largest_force_ev_per_angstrom": 0.019, "relaxed_positions_of_atoms_that_moved_over_0.15_angstrom": {"Al4": [4.41, 1.35, 4.18], "Al5": [5.64, 9.22, 8.69], "Al16": [8.77, 7.44, 2.41], "Al20": [-0.27, 7.81, 0.51], "O30": [2.08, 5.93, 0.39], "O31": [9.07, 11.05, 9.98], "O32": [1.53, 8.69, 0.62], "O37": [10.23, 9.37, 1.35], "O44": [0.9, 11.27, 0.23], "O48": [8.68, 3.2, 3.96], "O56": [7.11, 9.01, 9.76], "O57": [8.61, 7.69, 0.66], "O59": [0.27, 7.02, 9.52], "O62": [3.42, 0.96, 10.1], "O78": [8.28, 9.8, 5.8], "O82": [7.33, 10.63, 1.84], "O85": [9.1, 8.39, 3.79], "O92": [5.99, 0.51, 3.55], "Cr112": [8.33, 9.78, 0.45]}}, {"charge": "−2", "unpaired_electrons": 4, "carriers": "on or beside the defect", "lowest_of_the_charges_tried_at_fermi_levels": "above 4.70 eV", "formation_energy_in_r2scan_ev": 9.22, "correction_included_in_hse06_ev": 0.81, "bonds_of_the_added_Cr": "O at 1.81, O at 2.01, O at 2.07, O at 2.08 Å", "atoms_with_most_spin": [{"atom": "Cr112", "spin": 3.65}], "unpaired_electrons_tried_in_either_method": [0, 2, 4], "starts": {"HSE06": 1, "r²SCAN": 14}, "largest_force_ev_per_angstrom": 0.017, "relaxed_positions_of_atoms_that_moved_over_0.15_angstrom": {"Al4": [4.24, 1.42, 4.21], "Al5": [5.68, 9.22, 8.66], "Al7": [7.06, 10.91, 4.38], "Al16": [8.78, 7.35, 2.37], "Al20": [-0.27, 7.75, 0.49], "Al25": [1.63, 1.37, 10.13], "Al28": [4.85, -0.09, 10.09], "O29": [6.01, 11.22, 5.96], "O30": [2.12, 5.91, 0.37], "O31": [8.94, 11.31, 10.26], "O32": [1.61, 8.64, 0.62], "O37": [10.31, 9.29, 1.36], "O38": [6.42, 4.33, 3.2], "O42": [5.4, 0.69, 1.04], "O43": [8.55, 4.01, 7.47], "O44": [0.95, 11.19, 0.19], "O48": [8.76, 3.33, 3.9], "O50": [7.38, 2.09, 2.0], "O52": [8.53, 0.66, 4.73], "O56": [7.14, 8.99, 9.68], "O57": [8.66, 7.58, 0.62], "O59": [0.31, 7.01, 9.49], "O62": [3.49, 0.94, 10.14], "O63": [10.62, 2.65, 0.9], "O66": [4.94, 2.87, 5.07], "O70": [8.47, 6.36, 8.75], "O73": [4.14, 2.5, 2.75], "O78": [8.38, 9.84, 5.64], "O81": [8.42, 4.3, 1.42], "O82": [7.37, 10.77, 2.51], "O85": [9.19, 8.25, 3.75], "O92": [5.83, 0.75, 3.65], "O94": [6.9, 4.11, 9.49], "O98": [8.54, 2.29, 9.48], "Si100": [6.57, 0.7, 2.19], "Si104": [7.63, 3.16, 8.48], "Cr112": [8.51, 9.63, 0.37]}}], "notes_on_the_results": {"warnings": ["HSE06 often shares a hole between two O in silica, as at five of our six sites of Al there, where spin resonance finds it on one."]}}